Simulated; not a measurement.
{"title": "HF breaking the last Si–O back bond of (*O)Si(CH₃)₃, on α-cristobalite SiO₂(101) with 2.4 OSiMe₃ and 2.4 OH per nm²", "sort": "cleavage of the last back bond", "process": "chemical etching, by neutral molecules or atoms in a vacuum, with no ions, light or solvent", "equation": "(*O)Si(CH₃)₃ + HF(g) → *OH + SiF(CH₃)₃(g)", "notation": "A star marks an atom that is bound to the rest of the solid, a dot a dangling bond, and (g) one molecule or atom in the gas.", "surface": "α-cristobalite SiO₂(101) with 2.4 OSiMe₃ and 2.4 OH per nm².", "molecules": ["HF, hydrogen fluoride"], "series": [{"series": "A molecule breaks one of a surface atom's bonds (the proton's relay: none; the surface: α-cristobalite SiO₂(101) with 2.4 OSiMe₃ and 2.4 OH per nm²; the site: 1; the bond: to *O (a back bond); the atom's end groups: (CH₃)₃; the atom's bonds to the solid: 1)", "what_changes": "the etchant", "here": "HF"}, {"series": "A molecule breaks one of a surface atom's bonds (the etchant: HF; the surface: α-cristobalite SiO₂(101) with 2.4 OSiMe₃ and 2.4 OH per nm²; the site: 1; the bond: to *O (a back bond); the atom's end groups: (CH₃)₃; the atom's bonds to the solid: 1)", "what_changes": "the proton's relay", "here": "none"}], "method": {"slab": "The slab was cut from the bulk crystal, with two sheets of tetrahedra. Its lowest layers are held at the bulk's places, and their cut bonds are capped with H. Its top was annealed with the learned potential PET-MAD-S 1.6, and r²SCAN+rVV10 then chose among several forms. SiMe₃ took the place of H in half of the silanols. For this record DFT relaxed all but the 40 held atoms of the slab's 160 (Si₃₆C₁₂H₄₈O₆₄), in a periodic cell of 12.86 by 12.86 Å at 99° (1.63 nm²) that is 27.5 Å high.", "dft": "Plane-wave PAW DFT, with a cutoff of 570 eV (around which the plane waves fade out), the Γ point alone, Gaussian smearing of 0.01 eV and a dipole correction. Each gas is one molecule in a box, at the same cutoff. Structures were converged on r²SCAN+rVV10's own forces, to 0.03 eV/Å unless a doubt says otherwise, by our optimiser, in which a learned potential only chooses the next point. Each energy is then a single point with a search for lower electronic states, magnetic ones included. The values in HSE06-D3(BJ), rev-vdW-DF2, RPBE and ωB97M-V are such single points on r²SCAN+rVV10's structures, and not those methods' own minima or saddles. RPBE has no dispersion term, so can put a state that dispersion binds, as it does a large adsorbed molecule, far too high.", "search": "Paths were searched with the potential PET-MAD (PET-MAD-S 1.6, learned from r²SCAN without spin), with D3(BJ) added. From 1 choice of reacting atoms it relaxed 144 poses with the bonds half made, tried to climb from 17 of them to saddles, and drove the bonds from 10 other starts, and found 11 paths, repeats included. 4 of the lowest paths were then tried in DFT. The record gives one that runs downhill from the gas if there is one, and otherwise the lowest, preferring those without side reactions. Each saddle has a negative curvature in DFT, and was followed down on both sides. A lower path, or another reaction altogether, may exist. Any barrier between the gas and the path's start wasn't searched for in DFT. Beside those counts, a second search from 40 new starts, with another learned potential, offered DFT no further path. The lowest product was also sought by a second search, from new starts.", "clusters": "A value “on a cluster” is the slab's in ωB97M-V, plus the named method's less ωB97M-V's on C3H13FOSi2, which is cut from each structure around the reacting atoms, with H on its 3 cut bonds. A gas is its own cluster. Those runs are the DFT code's, all-electron and scalar-relativistic, with the functionals in x2c-TZVPPall with added diffuse functions, and with no counterpoise correction. CCSD(T) is on restricted Hartree–Fock orbitals, with a frozen core and frozen natural orbitals, in x2c-TZVPPall, and MP2 adds the step to x2c-QZVPPall with diffuse functions, without extrapolating. Whatever the cluster leaves out, such as most of a molecule's binding by dispersion, stays the hybrid's. As a test of the cut, the change from r²SCAN+rVV10 to ωB97M-V in the barrier differs by 0.00 eV between cluster and slab, or 0% of that value. The lowest product has a cluster of its own, around its reacting atoms and any other changed bonds, which is cut from the surface before the step too. No test of that cut is given.", "zero_point_terms": "They are harmonic, from the vibrations of 17 atoms at and around the reacting bonds, with all the others held.", "warnings": "The optimiser's points go through the program's interface for dynamics, which can warn of a trajectory's energy whenever the search jumps to an unrelated structure. A real change of electronic state at a given structure shows against its single point, and is then listed as a doubt."}, "known_errors": ["Where 17 saddles from the same search were set against experiments, mostly for small molecules on silicon and metals, r²SCAN+rVV10's energy from the gas was off by 0.38 eV on average (70% of their mean size), and too low in 16. Against seven measured activation energies of eliminations from silanes, halodisilanes and germanes in the gas, r²SCAN+rVV10 with zero-point terms was off by 0.18 eV on average (8%), and missed our mark on the changes between like reactions (0.28 eV off, or about 100% of their mean size). On those molecules ωB97M-V (7%) and CCSD(T) (5%) met our marks. The highest step of one atom's removal didn't predict the measured activation energies of eight whole etches of Si and SiO₂, and missed our mark. Three of those, all by halogens or their atoms, had a stage for which no path to a stable product was found, and the other five were off by 0.8 eV on average (about 80%).", "In a random 44 steps with a whole barrier, a harder search from another seed moved that by a mean 0.04 eV (3%), and lowered no highest saddle by over 0.05 eV, but in two it found only a barrier 0.3 or 0.5 eV (5 or 48%) higher. Of eight with a partial or stray path, it lowered one by 1.05 eV (75% of those barriers' mean). Of 11 with no barrier, it gave a saddle in one. ", "Energies are electronic ones, extrapolated to no smearing, with no zero-point, thermal or entropy terms and no spin–orbit coupling. They hold for this slab and coverage, and the slab's size wasn't varied for this case."], "doubts": ["Some of these results are doubtful; see the notes after them."], "reacting_bonds": {"mechanism_searched": "The reacting Si atom gains F, and the O atom from which it parts gains H.", "site_and_mechanism": "directly", "bonds_to_form": ["Si134–F161", "O133–H162"], "bonds_to_break": ["F161–H162", "Si134–O133"]}, "outcome": "One saddle was found on the path.", "values": [{"quantity": "barrier", "definition": "The energy of the saddle less that of the path's start.", "eV": {"r²SCAN+rVV10": 1.32, "CCSD(T) on a cluster": 1.4, "HSE06-D3(BJ)": 1.41, "rev-vdW-DF2": 1.27, "RPBE": 1.22, "ωB97M-V": 1.3}, "agreement": "The slab's 4 methods with dispersion span 0.14 eV, or 11% of r²SCAN+rVV10's value.", "zero_point_term_to_add_eV": {"r²SCAN+rVV10": 0.0}}, {"quantity": "saddle's energy from the gas", "definition": "The energy of the saddle less that of the reactants apart. It's negative where the saddle lies below the gas's level.", "eV": {"r²SCAN+rVV10": 0.7, "CCSD(T) on a cluster": 0.91, "HSE06-D3(BJ)": 0.88, "rev-vdW-DF2": 0.73, "RPBE": 1.23, "ωB97M-V": 0.77}, "agreement": "The slab's 4 methods with dispersion agree on the sign, and span 0.18 eV, or 26% of r²SCAN+rVV10's value. RPBE, without dispersion, has the same sign as r²SCAN+rVV10.", "zero_point_term_to_add_eV": {"r²SCAN+rVV10": 0.09}}, {"quantity": "reverse barrier", "definition": "The energy of the saddle less that of the path's end.", "eV": {"r²SCAN+rVV10": 1.63, "CCSD(T) on a cluster": 1.69, "HSE06-D3(BJ)": 1.74, "rev-vdW-DF2": 1.71, "RPBE": 2.57, "ωB97M-V": 1.61}, "agreement": "The slab's 4 methods with dispersion span 0.13 eV, or 8% of r²SCAN+rVV10's value.", "zero_point_term_to_add_eV": {"r²SCAN+rVV10": 0.03}}, {"quantity": "adsorption energy", "definition": "The energy of the path's start less that of the reactants apart. It's negative where the gas binds, before it reacts. Only places near the reacting sites were searched.", "eV": {"r²SCAN+rVV10": -0.62, "CCSD(T) on a cluster": -0.49, "HSE06-D3(BJ)": -0.52, "rev-vdW-DF2": -0.54, "RPBE": 0.02, "ωB97M-V": -0.53}, "agreement": "The slab's 4 methods with dispersion agree on the sign, and span 0.10 eV, or 16% of r²SCAN+rVV10's value.", "zero_point_term_to_add_eV": {"r²SCAN+rVV10": 0.08}}, {"quantity": "reaction energy", "definition": "The energy of the products apart less that of the reactants apart. It's negative where the step releases energy. The surface after was relaxed from this path's end, and may not be in its lowest form.", "eV": {"r²SCAN+rVV10": -0.34, "CCSD(T) on a cluster": -0.19, "HSE06-D3(BJ)": -0.22, "rev-vdW-DF2": -0.44, "RPBE": -1.51, "ωB97M-V": -0.23}, "agreement": "The slab's 4 methods with dispersion agree on the sign, and span 0.22 eV, or 65% of r²SCAN+rVV10's value. RPBE, without dispersion, has the same sign as r²SCAN+rVV10.", "zero_point_term_to_add_eV": {"r²SCAN+rVV10": 0.03}}, {"quantity": "reaction energy to the lowest product found", "definition": "The same equation's energy, to the lowest product of a separate search over sites and conformers, which a learned potential proposed and DFT relaxed. No path to that product was calculated. This case's series take this value. Its route or site: directly. In it O133 is bonded to H162 and Si83; H162 is bonded to O133.", "eV": {"r²SCAN+rVV10": -0.44, "CCSD(T) on a cluster": -0.28, "HSE06-D3(BJ)": -0.32, "rev-vdW-DF2": -0.54, "RPBE": -1.61, "ωB97M-V": -0.32}, "agreement": "The slab's 4 methods with dispersion agree on the sign, and span 0.22 eV, or 50% of r²SCAN+rVV10's value. RPBE, without dispersion, has the same sign as r²SCAN+rVV10."}, {"quantity": "reaction energy before anything leaves", "definition": "The energy of the path's end less that of the reactants apart.", "eV": {"r²SCAN+rVV10": -0.93, "CCSD(T) on a cluster": -0.79, "HSE06-D3(BJ)": -0.85, "rev-vdW-DF2": -0.98, "RPBE": -1.34, "ωB97M-V": -0.83}, "agreement": "The slab's 4 methods with dispersion agree on the sign, and span 0.15 eV, or 16% of r²SCAN+rVV10's value. RPBE, without dispersion, has the same sign as r²SCAN+rVV10.", "zero_point_term_to_add_eV": {"r²SCAN+rVV10": 0.06}}, {"quantity": "desorption energy of what leaves", "definition": "The energy of the products apart less that of the path's end. It includes the surface's relaxation afterwards, and no barrier to it was searched for.", "eV": {"r²SCAN+rVV10": 0.59, "CCSD(T) on a cluster": 0.6, "HSE06-D3(BJ)": 0.63, "rev-vdW-DF2": 0.54, "RPBE": -0.17, "ωB97M-V": 0.6}, "agreement": "The slab's 4 methods with dispersion agree on the sign, and span 0.09 eV, or 15% of r²SCAN+rVV10's value. RPBE, without dispersion, has the opposite sign to r²SCAN+rVV10.", "zero_point_term_to_add_eV": {"r²SCAN+rVV10": -0.03}}], "rate_constants": {"about": "log₁₀ of rates in s⁻¹ over one saddle at one site, by harmonic transition-state theory. Each takes its method's energies, and r²SCAN+rVV10's quantum vibrations of the atoms that the zero-point terms cover, with those under 50 cm⁻¹ raised to that. The spread is that of the methods with dispersion. It isn't the whole error, since tunnelling, other paths, anharmonic motion and the other atoms' entropy are left out. None is given where a barrier is too low for the theory, or from a molecule that the method binds by under 3kT. They haven't been checked against measurements, and aren't rates of growth or etching.", "tables": [{"of": "From the gas over the saddle. It's for a free site and an ideal gas at 1 Torr, and holds while adsorbed molecules mostly desorb again. None is given where they would mostly fill the site.", "rates": [{"celsius": 25, "log10_per_second": {"r²SCAN+rVV10": -10.5, "CCSD(T) on a cluster": -14.1, "HSE06-D3(BJ)": -13.7, "rev-vdW-DF2": -11.1, "RPBE": -19.6, "ωB97M-V": -11.9}, "spread_in_decades": 3.6}, {"celsius": 250, "log10_per_second": {"r²SCAN+rVV10": -5.1, "CCSD(T) on a cluster": -7.1, "HSE06-D3(BJ)": -6.9, "rev-vdW-DF2": -5.4, "RPBE": -10.3, "ωB97M-V": -5.8}, "spread_in_decades": 2.0}, {"celsius": 600, "log10_per_second": {"r²SCAN+rVV10": -2.1, "CCSD(T) on a cluster": -3.3, "HSE06-D3(BJ)": -3.2, "rev-vdW-DF2": -2.3, "RPBE": -5.2, "ωB97M-V": -2.6}, "spread_in_decades": 1.2}]}, {"of": "From the path's start over the saddle. The molecule can desorb instead, so this doesn't rank gases by how readily they react.", "rates": [{"celsius": 25, "log10_per_second": {"r²SCAN+rVV10": -9.9, "CCSD(T) on a cluster": -11.3, "HSE06-D3(BJ)": -11.4, "rev-vdW-DF2": -9.2, "RPBE": null, "ωB97M-V": -9.6}, "spread_in_decades": 2.2}, {"celsius": 250, "log10_per_second": {"r²SCAN+rVV10": -0.2, "CCSD(T) on a cluster": -1.0, "HSE06-D3(BJ)": -1.1, "rev-vdW-DF2": 0.2, "RPBE": null, "ωB97M-V": -0.1}, "spread_in_decades": 1.3}, {"celsius": 600, "log10_per_second": {"r²SCAN+rVV10": 4.9, "CCSD(T) on a cluster": 4.4, "HSE06-D3(BJ)": 4.4, "rev-vdW-DF2": 5.2, "RPBE": null, "ωB97M-V": 5.0}, "spread_in_decades": 0.8}]}, {"of": "Backwards from the path's end over the saddle. The molecule can desorb instead, so this doesn't rank gases by how readily they react.", "rates": [{"celsius": 25, "log10_per_second": {"r²SCAN+rVV10": -17.0, "CCSD(T) on a cluster": -18.1, "HSE06-D3(BJ)": -18.9, "rev-vdW-DF2": -18.3, "RPBE": null, "ωB97M-V": -16.6}, "spread_in_decades": 2.3}, {"celsius": 250, "log10_per_second": {"r²SCAN+rVV10": -5.2, "CCSD(T) on a cluster": -5.8, "HSE06-D3(BJ)": -6.3, "rev-vdW-DF2": -5.9, "RPBE": null, "ωB97M-V": -5.0}, "spread_in_decades": 1.3}, {"celsius": 600, "log10_per_second": {"r²SCAN+rVV10": 1.1, "CCSD(T) on a cluster": 0.7, "HSE06-D3(BJ)": 0.4, "rev-vdW-DF2": 0.6, "RPBE": null, "ωB97M-V": 1.2}, "spread_in_decades": 0.8}]}]}, "states": {"about": "All of these are r²SCAN+rVV10's, unless a key names another method. An atom's number is its place in the cell, and a bonded neighbour is any atom within about 1.3 times the sum of the covalent radii, which at a saddle can be a mere contact. Energies count from the surface before the step, with any arriving gas far away. An imaginary wavenumber is from DFT's curvature along a direction that the optimiser's model gave, so its size is a lower limit. Stiff vibrations are the harmonic ones above 1300 cm⁻¹, of the atoms around the reacting bonds alone. A slab's gap and edges are those of the whole thin slab at its k-points, surface states and underside included, so they aren't the material's own. Where a molecule has no bound empty level, its LUMO is a state of its box. The dipole is the whole cell's, and is positive where its positive end is on top.", "in_order": [{"state": "the surface before the step", "is": "a minimum", "lengths_Å": {"Si134–O133": 1.66}, "bonded_neighbours_Å": {"O133": "Si83 1.60, Si134 1.66", "Si134": "O133 1.66, C139 1.86, C135 1.86, C143 1.86"}, "bader_charges_e": {"O133": -1.7, "Si134": 3.06}, "gap_eV": {"r²SCAN+rVV10": 5.93, "HSE06-D3(BJ)": 6.74}, "band_edges_from_the_vacuum_eV": {"r²SCAN+rVV10": {"highest_filled": -6.86, "lowest_empty": -0.93}, "HSE06-D3(BJ)": {"highest_filled": -7.51, "lowest_empty": -0.78}}, "dipole_e_Å": 0.44, "angles_deg": {"Si134–O133–Si83": 163}}, {"state": "the arriving gas", "is": "a molecule of HF", "lengths_Å": {"F161–H162": 0.92}, "stiff_vibrations_per_cm": [4095], "bonded_neighbours_Å": {"F161": "H162 0.92", "H162": "F161 0.92"}, "bader_charges_e": {"F161": -0.72, "H162": 0.72}, "homo_lumo_gap_eV": {"r²SCAN+rVV10": 9.73, "HSE06-D3(BJ)": 10.74}}, {"state": "the path's start", "is": "a minimum", "energy_eV": -0.62, "lengths_Å": {"Si134–F161": 3.31, "O133–H162": 1.48, "F161–H162": 0.99, "Si134–O133": 1.71}, "bonded_neighbours_Å": {"O133": "Si83 1.64, Si134 1.71", "Si134": "O133 1.71, C135 1.85, C143 1.86, C139 1.86", "F161": "H162 0.99", "H162": "F161 0.99"}, "bader_charges_e": {"O133": -1.66, "Si134": 3.03, "F161": -0.78, "H162": 0.73, "sum over the atoms from the gas": -0.05}, "gap_eV": {"r²SCAN+rVV10": 6.01, "HSE06-D3(BJ)": 6.78}, "dipole_e_Å": 0.48}, {"state": "the saddle", "is": "a saddle", "energy_eV": 0.7, "lengths_Å": {"Si134–F161": 2.01, "O133–H162": 0.99, "F161–H162": 1.64, "Si134–O133": 1.92}, "angles_deg": {"H162–F161–Si134": 75, "O133–Si134–F161": 70, "F161–H162–O133": 117, "Si134–O133–H162": 96}, "imaginary_wavenumber_per_cm": 199, "bonded_neighbours_Å": {"O133": "H162 0.99, Si83 1.68, Si134 1.92", "Si134": "C143 1.86, C139 1.86, C135 1.89, O133 1.92, F161 2.01", "F161": "Si134 2.01", "H162": "O133 0.99"}, "bader_charges_e": {"O133": -1.54, "Si134": 3.02, "F161": -0.85, "H162": 0.67}, "gap_eV": {"r²SCAN+rVV10": 5.59, "HSE06-D3(BJ)": 6.43}, "dipole_e_Å": 0.29}, {"state": "the path's end", "is": "a minimum", "energy_eV": -0.93, "lengths_Å": {"Si134–F161": 1.63, "O133–H162": 0.97, "F161–H162": 2.89, "Si134–O133": 4.06}, "bonded_neighbours_Å": {"O133": "H162 0.97, Si83 1.64", "Si134": "F161 1.63, C139 1.85, C135 1.85, C143 1.86", "F161": "Si134 1.63", "H162": "O133 0.97"}, "bader_charges_e": {"O133": -1.46, "Si134": 3.05, "F161": -0.89, "H162": 0.62}, "gap_eV": {"r²SCAN+rVV10": 5.98, "HSE06-D3(BJ)": 6.69}, "dipole_e_Å": 0.73}, {"state": "the surface after the step", "is": "a minimum", "lengths_Å": {"O133–H162": 0.97}, "stiff_vibrations_per_cm": [3746], "bonded_neighbours_Å": {"O133": "H162 0.97, Si83 1.63", "H162": "O133 0.97"}, "bader_charges_e": {"O133": -1.45, "H162": 0.62}, "gap_eV": {"r²SCAN+rVV10": 5.82, "HSE06-D3(BJ)": 6.59}, "band_edges_from_the_vacuum_eV": {"r²SCAN+rVV10": {"highest_filled": -6.89, "lowest_empty": -1.07}, "HSE06-D3(BJ)": {"highest_filled": -7.55, "lowest_empty": -0.96}}, "dipole_e_Å": 0.49}, {"state": "the leaving gas", "is": "a molecule of SiC₃H₉F", "lengths_Å": {"Si134–F161": 1.61}, "bonded_neighbours_Å": {"Si134": "F161 1.61, C139 1.86, C143 1.86, C135 1.86", "F161": "Si134 1.61"}, "bader_charges_e": {"Si134": 3.06, "F161": -0.88}, "homo_lumo_gap_eV": {"r²SCAN+rVV10": 7.29, "HSE06-D3(BJ)": 7.61}}]}, "structures": {"about": "Positions in Å of the reacting groups and the atoms that hold them, with the vacuum along +z. The minima and saddles are r²SCAN+rVV10's. The slab is periodic in its plane, so two bonded atoms may be printed a cell apart.", "the path's start": "Si83 9.08 8.93 12.84; O133 8.78 8.54 14.40; Si134 8.53 9.52 15.78; C135 9.19 11.20 15.35; H136 8.60 11.70 14.58; H137 9.20 11.85 16.23; H138 10.22 11.12 14.99; C139 6.72 9.39 16.17; H140 6.48 9.93 17.08; H141 6.07 9.76 15.37; H142 6.47 8.34 16.36; C143 9.44 8.77 17.22; H144 10.52 8.75 17.09; H145 9.21 9.35 18.11; H146 9.09 7.75 17.39; F161 7.47 6.52 14.90; H162 8.02 7.29 14.66", "the saddle": "Si83 8.95 8.96 12.72; O133 8.63 8.21 14.18; Si134 7.97 8.53 15.95; C135 8.96 10.15 15.91; H136 8.55 10.87 15.19; H137 8.92 10.64 16.89; H138 10.01 9.99 15.67; C139 6.25 9.10 16.33; H140 6.32 9.76 17.20; H141 5.80 9.68 15.52; H142 5.57 8.28 16.58; C143 8.78 7.51 17.27; H144 9.56 6.88 16.85; H145 9.24 8.14 18.04; H146 8.05 6.84 17.74; F161 7.19 6.82 15.25; H162 8.23 7.30 14.09", "the path's end": "Si83 8.80 8.98 12.73; O133 8.43 8.20 14.13; Si134 6.96 6.16 17.32; C135 8.21 7.53 17.44; H136 8.05 8.29 16.67; H137 8.14 8.01 18.42; H138 9.23 7.15 17.33; C139 5.22 6.80 17.37; H140 5.12 7.56 18.15; H141 4.96 7.27 16.42; H142 4.50 6.01 17.57; C143 7.30 4.82 18.56; H144 8.34 4.48 18.49; H145 7.14 5.18 19.57; H146 6.66 3.95 18.39; F161 7.17 5.47 15.85; H162 8.64 7.26 14.12"}, "notes_on_the_results": {"doubts": ["The groups are crowded, and this is one of several ways to place them."]}, "run_times": ["search for the step's paths with the learned potential PET-MAD and D3(BJ) (162 atoms): 3,677 s on 16 vCPUs (AMD EPYC).", "starts for a second search with the learned potential PET-MAD and D3(BJ) (162 atoms): 526 s on 8 vCPUs (AMD EPYC).", "searches for saddles and their ends with a learned potential, and not DFT (162 atoms): 71 s on one shared H100.", "r²SCAN+rVV10 relaxation, with the learned potential PET-MAD choosing the steps, 10 runs (148 to 162 atoms): 45 to 137 s each on 16 vCPUs (AMD EPYC, Intel Xeon).", "r²SCAN+rVV10 single point, with a search for lower electronic states, 13 runs (148 to 162 atoms): 53 to 118 s each on 16 vCPUs (AMD EPYC, Intel Xeon).", "r²SCAN+rVV10 relaxation of a molecule in the DFT code, with the learned potential PET-MAD choosing the steps, 3 runs (2 to 14 atoms): 11 to 51 s each on 8 vCPUs (AMD EPYC).", "r²SCAN+rVV10 single point of a molecule in the DFT code, with a search for lower electronic states, 3 runs (2 to 14 atoms): 17 to 73 s each on 8 vCPUs (AMD EPYC).", "r²SCAN+rVV10 search for saddles and their ends in the DFT code, with the learned potential PET-MAD choosing the steps (162 atoms): 1,308 s on 16 vCPUs (AMD EPYC).", "search for the lowest product with the learned potential PET-MAD and D3(BJ) (162 atoms): 678 s on 16 vCPUs (AMD EPYC).", "first guesses at the step's saddles with the learned potential PET-MAD and D3(BJ) (162 atoms): 422 s on 16 vCPUs (Intel Xeon).", "relaxations with a learned potential, and not DFT (148 atoms): 44 s on one shared H100.", "checks of the proposed structures with the learned potential PET-MAD and D3(BJ) (162 atoms): 84 s on 8 vCPUs (AMD EPYC).", "rev-vdW-DF2 single point, with a search for lower electronic states, 2 runs (148 to 160 atoms): 53 to 80 s each on 16 vCPUs (AMD EPYC).", "RPBE single point, with a search for lower electronic states, 2 runs (148 to 160 atoms): 41 to 46 s each on 16 vCPUs (AMD EPYC, Intel Xeon).", "HSE06-D3(BJ) single point, with a search for lower electronic states (148 atoms): 393 s on 16 vCPUs (AMD EPYC).", "ωB97M-V single point, with a search for lower electronic states (148 atoms): 636 s on 16 vCPUs (AMD EPYC).", "rev-vdW-DF2 single point of a molecule in the DFT code, with a search for lower electronic states, 2 runs (2 to 14 atoms): 9 to 22 s each on 8 vCPUs (AMD EPYC).", "RPBE single point of a molecule in the DFT code, with a search for lower electronic states, 2 runs (2 to 14 atoms): 6 to 11 s each on 8 vCPUs (AMD EPYC).", "HSE06-D3(BJ) single point of a molecule in the DFT code, with a search for lower electronic states, 2 runs (2 to 14 atoms): 12 to 31 s each on 8 vCPUs (AMD EPYC).", "ωB97M-V single point of a molecule in the DFT code, with a search for lower electronic states, 2 runs (2 to 14 atoms): 30 to 94 s each on 8 vCPUs (AMD EPYC).", "HSE06-D3(BJ) single point, with a search for lower electronic states (160 atoms): 18 s on one H100.", "ωB97M-V single point, with a search for lower electronic states (160 atoms): 34 s on one H100.", "rev-vdW-DF2 single points on 4 structures in the DFT code, with a search for lower electronic states (162 atoms): 372 s on 16 vCPUs (AMD EPYC).", "RPBE single points on 4 structures in the DFT code, with a search for lower electronic states (162 atoms): 189 s on 16 vCPUs (AMD EPYC).", "HSE06-D3(BJ) single points on 4 structures in the DFT code, with a search for lower electronic states (162 atoms): 71 s on one H200.", "ωB97M-V single points on 4 structures in the DFT code, with a search for lower electronic states (162 atoms): 145 s on one H200.", "r²SCAN+rVV10 force constants by finite differences in the DFT code, 5 runs (148 to 162 atoms): 259 to 1,859 s each on 16 vCPUs (AMD EPYC).", "r²SCAN+rVV10 force constants by finite differences in the DFT code, 2 runs (2 to 14 atoms): 25 to 596 s each on 8 vCPUs (AMD EPYC).", "single points of a molecule or a capped cluster in HSE06-D3(BJ), ωB97M-V, r²SCAN+rVV10, in a triple-zeta basis, in the DFT code, 8 runs (2 to 20 atoms): 3 to 24 s each on 8 vCPUs (AMD EPYC, AMD EPYC 9755).", "CCSD(T) of a molecule or a capped cluster in a triple-zeta basis, with MP2 in a quadruple-zeta one, in the DFT code, 4 runs (18 to 20 atoms): 46 to 85 s each on 16 vCPUs (AMD EPYC).", "CCSD(T) of a molecule or a capped cluster in a triple-zeta basis, with MP2 in a quadruple-zeta one, in the DFT code, 4 runs (2 to 14 atoms): 4 to 74 s each on 8 vCPUs (AMD EPYC, AMD EPYC 9755)."]}